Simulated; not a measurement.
{"formula": "Zr4CoSi", "space_group": "P4/mcc", "property": "magnetocrystalline anisotropy and orbital moments", "method": {"name": "r²SCAN with spin–orbit coupling, in the projected form, by second variation, summed by tetrahedra", "program": "dft", "known_error": "On 20 ferromagnetic metals in our tests, given their measured structures and orders, it had the measured easy direction for 16 and the anisotropy constant within a factor of two for 10, but another order can reverse its sign. r²SCAN has no unique form for spins that can tilt. On 60 random magnets with small cells, in the DFT code but with smearing, older PAW data and coarser k-meshes, the spin–orbit part in its multicollinear form, which we trust less, differed from the projected form's by a median of 21%, and had the other sign for 6. In the projected form, second variation came within 10% of self-consistent runs for 56 of the 58 of those that had both."}, "notes": ["The anisotropy is for 0 K, and includes the dipolar energy. We haven't tested the orbital moments against measurements.", "The remaining notes are on the crystal's structure and ground state.", "r²SCAN puts the magnetic metals Cr, Fe and Co too low in energy beside many of their compounds, so one that has been made can seem unstable, most of all where that element is among its competing phases.", "r²SCAN can give a metal moments that are too large, or that the real one lacks, and can choose the wrong order."], "caution": "The crystal's structure or ground state is in some doubt; see the notes after the results.", "structure": {"cell": {"a": 6.517, "c": 5.36}, "sites": [["Zr", "8m", 0.1558, 0.3297, 0], ["Co", "2a", 0, 0, 0.25], ["Si", "2c", 0.5, 0.5, 0.25]], "relaxed_in": "r²SCAN", "starting_structure": "a calculated one from the Alexandria database"}, "values": {"anisotropy_constant_MJ_per_m3": -0.8, "anisotropy_energy_meV_per_magnetic_atom": -0.57, "easy_plane_at_right_angles_to": "c", "direction_is_clear_of_the_k_point_error": true, "orbital_moments_μB": {"spins along c": {"Zr": -0.005, "Co": 0.047}, "spins along a": {"Zr": -0.006, "Co": 0.039}}}, "ground_state": {"method": "r²SCAN", "program": "dft", "energy_above_hull_meV_per_atom": 79, "magnetic_order": "ferrimagnetic", "kind_of_order_is_decided_in_this_method": false}, "notes_on_the_results": {"notes": ["Spin–orbit coupling is added to the collinear state by second variation. In r²SCAN the spin moments within atomic spheres are Zr 0.09, Co −0.62 μB.", "The spins lie in the plane at right angles to c. Along c they cost 0.57 meV per magnetic atom more, so K = −0.80 MJ/m³, to within about 0.03 from the k-points and how they are summed.", "In meV per magnetic atom, the energy along a less that along c is made of −0.57 from spin–orbit coupling in second variation with smearing, +0.00 from removing the smearing and +0.00 from the dipolar fields between the atoms (without a sample's shape). Half the change in each element's spin–orbit energy is Zr −0.14, Co −0.40, Si +0.00. That splits what two elements cause together equally between them, and would add up to the first part if second order were exact.", "Orbital moments are means over a site's atoms, projected on orthogonalised (Löwdin) atomic orbitals, in second variation, and positive where parallel to the atom's spin.", "The dipolar part is summed over the spin density of the run without spin–orbit coupling. It leaves out each atom's field on itself, taking an atom to be all the points that lie nearest to it.", "In its projected form, r²SCAN sees the spin density only along the direction that is being tested, so a tilt of the spins away from that direction has no exchange field.", "The finest k-mesh has 1,792 points. The directions' energies are summed on it by tetrahedra, which have no smearing but converge more slowly with the k-mesh. The density, the spin and orbital moments and the elements' shares have a Gaussian smearing of 0.1 eV. The PAW data and the cutoff, of 561 eV, are the defaults of the DFT code.", "The remaining notes are on the crystal's structure and ground state.", "The magnetic order is undecided, since the lowest states are too close to rank with confidence."]}, "run_times": {"this_property": ["r²SCAN single point (12 atoms, 224 k-points, spin-polarised): 1.8 min on 4 vCPUs (Intel Xeon).", "NumPy and SciPy, dipolar sum over the spin density: 17 s on 4 vCPUs (Intel Xeon).", "r²SCAN single point with force-theorem magnetic anisotropy, continued from the converged state (12 atoms, 224 k-points, 1,792-point k-mesh for the non-self-consistent bands, spin-polarised): 12 min on 4 vCPUs (Intel Xeon).", "Together these used 55 vCPU-minutes."]}}